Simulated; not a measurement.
{"formula": "Rb2Y2SeS3", "space_group": "P3m1", "property": "spin–orbit splittings at the band edges", "method": {"name": "r²SCAN with spin–orbit coupling", "program": "dft", "known_error": "In our tests on 11 semiconductors with no atom heavier than tellurium, r²SCAN's split-off energies were typically 5% under the measured ones (in Carrier and Wei, arXiv:cond-mat/0403409), while its gaps are usually too narrow, and its spin splittings have had only one test against measurement (Sakano et al., arXiv:1205.3005)."}, "notes": ["The bands, and so the gap, were made self-consistent with spin–orbit coupling, with no atom moved.", "The remaining notes are on the crystal's structure and ground state.", "The gap in r²SCAN+rVV10 is typically 20 to 30% too narrow, by our tests."], "structure": {"cell": {"a": 4.078, "c": 15.388}, "sites": [["Rb", "1a", 0, 0, 0], ["Rb", "1b", "1/3", "2/3", 0.4923], ["Y", "1c", "2/3", "1/3", 0.246], ["Y", "1c", "2/3", "1/3", 0.7541], ["Se", "1a", 0, 0, 0.6489], ["S", "1a", 0, 0, 0.3411], ["S", "1b", "1/3", "2/3", 0.1507], ["S", "1b", "1/3", "2/3", 0.8486]], "relaxed_in": "r²SCAN+rVV10", "starting_structure": "a calculated one from the Open Quantum Materials Database"}, "values": {"r²SCAN_gap_without_the_coupling_eV": 2.38, "r²SCAN_gap_with_the_coupling_eV": 2.28, "valence_top_at": "Γ", "conduction_bottom_at": "M", "valence_spin_splitting_meV": 0, "valence_spin_splitting_coefficient_α_eV_Å": "under 0.05", "conduction_spin_splitting_meV": 0, "conduction_spin_splitting_coefficient_α_eV_Å": "under 0.05"}, "ground_state": {"method": "r²SCAN+rVV10", "program": "dft", "energy_above_hull_meV_per_atom": 5, "magnetic_order": "none"}, "notes_on_the_results": {"notes": ["Without the coupling, neither edge is a threefold level that lies clear of the other bands, so no split-off energy is given.", "Spins at the valence edge: the band's two branches lie within 1 meV of each other. Near Γ they have no splitting that is linear in k, or one with a coefficient under 0.05 eV Å.", "Spins at the conduction edge: the band's two branches lie within 1 meV of each other. Near M they have no splitting that is linear in k, or one with a coefficient under 0.05 eV Å. The fit gives about 0.013, which is too small to be resolved here."]}, "run_times": {"this_property": ["r²SCAN single point, 2 runs (8 atoms): 8 s (72 k-points) and 13 s (225 k-points) on 4 vCPUs (Intel Xeon).", "r²SCAN single point with band energies, 2 runs (8 atoms, 72 k-points): 10 s (bands at 11 k-points) and 14 s (bands at 59 k-points) on 4 vCPUs (Intel Xeon).", "r²SCAN+SOC single point with band energies (8 atoms, 72 k-points, with a search for the band edges over many further k-points): 29 s on 16 vCPUs (Intel Xeon).", "Together these used 11 vCPU-minutes."]}}